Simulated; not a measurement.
{"formula": "OsSbS", "space_group": "P2_1/c", "property": "effective masses", "method": {"name": "r²SCAN without spin–orbit coupling or phonons, as the bare bands' conductivity masses, averaged over each edge's carriers at 300 K", "program": "Our DFT code and BoltzTraP2 26.3.1", "known_error": "We have no test on the edges of a gap that may lie between d levels, whose masses depend strongly on the functional."}, "notes": ["A carrier's mass is the harmonic mean over directions.", "The distance to the next band is the least at one k-point, among the states within 0.1 eV of the edge.", "Spin–orbit coupling on its heavy atoms can change the masses markedly.", "Coordinates of k are in the reciprocal axes of the conventional cell.", "The remaining notes are on the crystal's structure and ground state.", "The gap in r²SCAN is typically 20 to 30% too narrow, by our tests."], "caution": "Some of these results are doubtful; see the notes after them.", "structure": {"cell": {"a": 6.243, "b": 6.164, "c": 6.252, "beta": 111.48}, "sites": [["Os", "4e", 0.2044, 0.0132, 0.1978], ["Sb", "4e", 0.3509, 0.6296, 0.1277], ["S", "4e", 0.1466, 0.1323, 0.8197]], "relaxed_in": "r²SCAN", "starting_structure": "a calculated one from the Materials Project"}, "values": {"electron_mass_mₑ": 1.4, "electron_masses_by_direction_mₑ": {"along b": 0.93, "at 7° from a": 1.5, "at 7° from the normal to the ab plane": 2.6}, "electron_density_of_states_mass_mₑ": 4.1, "effective_density_of_conduction_states_at_300_K_per_cm3": 2.1e+20, "conduction_bottom_at": "Γ", "distance_to_the_next_conduction_band_eV": 0.0, "hole_mass_mₑ": 0.92, "hole_masses_by_direction_mₑ": {"along b": 0.63, "at 9° from a": 0.94, "at 9° from the normal to the ab plane": 1.7}, "hole_density_of_states_mass_mₑ": 2.1, "effective_density_of_valence_states_at_300_K_per_cm3": 7.4e+19, "valence_top_at": "zone-boundary point k = (0.5, 0, 0)", "distance_to_the_next_valence_band_eV": 0.0}, "ground_state": {"method": "r²SCAN", "program": "our DFT code", "energy_above_hull_meV_per_atom": 0, "magnetic_order": "none"}, "repeats": [{"of": "a calculation of effective masses", "report": ["Carrier masses, on the structure that our DFT code relaxed, by BoltzTraP2 on VASP's bands in r²SCAN without spin–orbit coupling, whose gap is 1.34 eV. They are averaged over the carriers in all of a band edge's valleys at 300 K, with one relaxation time. Below, k is in the reciprocal axes of the conventional cell.", "Electrons, whose edge lies at Γ: 0.95 mₑ along b, 1.53 at 7° from a and 2.55 at 7° from the normal to the ab plane, with a harmonic mean of 1.43. Their density-of-states mass, with all bands and valleys, is 3.98 mₑ. At the edge's own wavevector, the next band lies 0.07 eV higher. Among the states within 0.1 eV of the edge, that vertical distance falls to zero.", "Holes, whose edge lies at the zone-boundary point k = (0.5, 0, 0): 0.63 mₑ along b, 0.96 at 10° from a and 1.70 at 10° from the normal to the ab plane, with a harmonic mean of 0.93. Their density-of-states mass, with all bands and valleys, is 2.11 mₑ. At the edge's own wavevector, the next band lies 0.36 eV lower. Among the states within 0.1 eV of the edge, that vertical distance falls to zero.", "Each run chooses its own uniform k-mesh, which here has 240 points, so part of any difference from another run may be the mesh's."], "run_times": {"this_calculation": ["BoltzTraP2, band interpolation and Boltzmann transport (12 atoms, 8 bands, 632 irreducible k-points): 33 s on 4 vCPUs (AMD EPYC)."]}}], "notes_on_the_results": {"notes": ["HSE06 puts the conduction bottom near k = (0.3, 0.34, 0.06), so the electrons' masses may differ from these."]}, "run_times": {"this_property": ["Our DFT code, r²SCAN single point with band energies, 5 runs (12 atoms, 40 k-points): from 5 s (bands at 75 k-points) to 13 s (bands at 320 k-points) on 16 vCPUs (AMD EPYC), summing to 48 s.", "Our DFT code, r²SCAN single point with band energies (12 atoms, 40 k-points, bands at 50 k-points): 13 s on 4 vCPUs (AMD EPYC).", "BoltzTraP2, band interpolation and Boltzmann transport (12 atoms, 8 bands, 631 irreducible k-points): 34 s on 4 vCPUs (AMD EPYC).", "Together these used 16 vCPU-minutes."]}}